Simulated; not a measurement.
{"fragment": "Zr(CH2)(CH3)Cp2", "formula": "ZrC12H15", "abbreviations": {"Cp": "cyclopentadienyl, C5H5"}, "face": "ZrSi₂(021)", "about": "Part of a network of reactions for the thermal atomic layer deposition of ZrSi2 on itself. The slab was cut from the crystal at rev-vdW-DF2's lattice (a = 3.698, b = 14.789, c = 3.674 Å), and is 8.9 Å thick, with its lowest 56% of atoms held and Si outermost. In rev-vdW-DF2 it had the lowest surface energy, by only 2.8%, of 36 endings of 9 low-index faces that aren't polar, each in its smallest cell, at chemical potentials midway between those of the film's equilibria with its two neighbouring solids. In rev-vdW-DF2's tests of this slab with Cl, CO and an adatom, a finer k-mesh than the energies' moved an energy of adsorption by up to 0.02 eV (1.3%), a wider cell (where the site was the same) by 0.03 eV (2.3%), and more held layers by 0.10 eV (7.1%), where the percentages are of those energies' mean size. By rev-vdW-DF2's static energies this ending would take up more Si even at the film's Si-poor limit, so a lone fragment here binds to a face that would probably be partly covered.", "method": "Plane-wave PAW DFT. rev-vdW-DF2 made the structures and vibrations, from starts that learned potentials proposed, and r²SCAN+rVV10, optB88-vdW and RPBE are single points on those structures. optB88-vdW is close kin to rev-vdW-DF2, so their agreement shows little, and RPBE has no dispersion, so it binds large fragments too weakly. A star marks what is adsorbed. Each fragment is alone in its cell on a clean face, where a film that grows is crowded and rough. Energies are electronic, with no zero-point energy unless they say so. The slab is Zr30Si60, with its lowest 50 atoms held, in a cell of 1.53 nm² by 27.5 Å, with a dipole correction. Its k-mesh is 2×2 shifted for structures and 2×2 shifted for energies, which are extrapolated from a Gaussian smearing of 0.2 eV. Each energy had a search for lower electronic states. rev-vdW-DF2's also tested for a magnet, and the other methods have spin only where it found one. Free molecules and solids were relaxed in rev-vdW-DF2 too, in cells and meshes of their own, and each method has one cutoff for them and the slab. Atoms count as bonded within 1.22 times the sum of their covalent radii plus 0.1 Å, and hollows of different stacking aren't told apart. Wavenumbers are with the slab held still, so by the reduced mass the stretch of a bond to one of its atoms is too low, by up to about half where that atom is much the lighter.", "search": "The learned potential PET-MAD relaxed 112 starts, which were made by docking it at random sites. It then tried 96 changes to the lowest. Another learned potential relaxed 144 more starts. DFT relaxed 4 of the proposed structures.", "known_errors": ["Against 9 binding energies of H, O and small molecules on Ru, Rh and Ir, derived from measurements, the mean absolute error was 0.33 eV (29% of the mean size) in rev-vdW-DF2, 0.49 (43%) in r²SCAN+rVV10, 0.33 (29%) in optB88-vdW and 0.29 (25%) in RPBE. In rev-vdW-DF2, all of them were too strong. RPBE's error is mostly that of NH₃ and two alkanes, which it binds too weakly or not at all. In rev-vdW-DF2, 7 differences between them of over 0.2 eV (0.61 on average) were 25% off, and 100% had the right sign. So rev-vdW-DF2 missed our pass mark (0.2 eV and 25%, with differences under 50% off and 85% right in sign). Trends between faces are barely tested. No measured case had a halogen, a precursor or a large ligand, or was on Mo or a compound.", "In all 26 whole reactions that were checked against tabulated enthalpies (of metal halides, carbonyls and RuO₄), all four methods put the way from the gaseous precursor to the film too far uphill, by a mean 1.6 to 1.9 eV a molecule (47% to 57% of the mean size). Their spread doesn't show this error, and how it's shared among the steps is unknown.", "A random 75 early fragments were searched again, about three times as hard and from another seed. In rev-vdW-DF2 that found a state over 0.1 eV lower (3% of a mean formation energy) in 6 of them, by at most 0.8 eV. The larger ones among them had had about 50 to 65 starts on PET-MAD, where later ones have 112."], "first_starts_that_became_something_else_on_PET-MAD": {"Zr(cyclo[CH(CH2)CHCHCHCH])(CH3)(Cp)*": 16, "Zr(C2H5)Cp2*": 12, "Zr(CH2)Cp2* + CH3*": 6, "Zr(cyclo[CH(CH2)CHCHCHCH])(Cp)* + CH3*": 3, "others": 4}, "formation_energy_eV": {"reaction": "Zr(solid) + 12 CH4(g) → Zr(CH2)(CH3)Cp2* + 16.5 H2(g)", "rev-vdW-DF2": 9.31, "r²SCAN+rVV10": 10.44, "optB88-vdW": 9.03, "RPBE": 12.47, "range": "3.44 eV, 33% of their mean size (1.41 eV without RPBE)", "signs": "agree"}, "in_rev-vdW-DF2": {"bonded": "C to 1 Si and 1 Zr", "bonds_to_the_slab_Å": {"C2–Si(s)": [1.9], "C2–Zr(s)": [2.53]}, "own_bonds_Å": {"Zr1–C2": 2.36, "Zr1–C5": 2.27, "Zr1–C9": 2.51, "Zr1–C11": 2.52, "C9–C11": 1.42, "Zr1–C13": 2.54, "C11–C13": 1.42, "Zr1–C15": 2.55, "C13–C15": 1.42, "Zr1–C17": 2.54, "C9–C17": 1.42, "C15–C17": 1.42, "Zr1–C19": 2.5, "Zr1–C21": 2.5, "C19–C21": 1.43, "Zr1–C23": 2.54, "C21–C23": 1.42, "Zr1–C25": 2.56, "C23–C25": 1.42, "Zr1–C27": 2.55, "C19–C27": 1.42, "C25–C27": 1.42}, "bader_charge_e": -0.68, "bader_charges_e": {"Zr1": 2.0, "C2": -1.25, "C5": -0.46, "C9": -0.16, "C11": -0.15, "C13": -0.14, "C15": -0.15, "C17": -0.12, "C19": -0.16, "C21": -0.16, "C23": -0.12, "C25": -0.14, "C27": -0.14}, "work_function_eV": {"clean": 4.93, "with_it": 3.96}, "d_band_centre_of_the_bonded_atoms_when_clean_eV": 1.31, "largest_move_of_a_slab_atom_Å": 0.11, "wavenumbers_cm-1": "27 34 41 51 56 70 78 89 154 158 199 222 231 247 250 285 297 316 334 412 428 486 532 574 597 598 604 606 630 679 789 790 797 798 807 808 830 832 832 837 879 885 891 898 905 1003 1006 1009 1013 1050 1052 1054 1058 1104 1126 1127 1247 1248 1259 1358 1361 1362 1366 1378 1382 1426 1427 1430 1431 2830 2873 2919 2950 2978 3093 3098 3101 3113 3130 3135 3143 3148 3155 3158", "poses_and_their_eV_above_it_on_the_structures_mesh": [["C to 1 Si and 1 Zr", 0.0], ["Zr to 1 Si and 1 Zr; C to 1 Si and 1 Zr; C to 1 Si", 0.31]], "structure_Å": "Zr1 0.00 0.00 3.13; C2 0.33 0.92 0.98; H3 1.43 0.83 1.00; H4 -0.01 1.95 1.19; C5 -0.24 -2.21 2.68; H6 0.63 -2.53 2.08; H7 -0.33 -2.90 3.53; H8 -1.15 -2.34 2.06; C9 1.47 -0.33 5.14; H10 1.02 -0.72 6.05; C11 1.59 1.04 4.78; H12 1.25 1.89 5.37; C13 2.26 1.10 3.53; H14 2.49 2.01 2.98; C15 2.54 -0.23 3.12; H16 3.03 -0.52 2.19; C17 2.07 -1.11 4.12; H18 2.14 -2.19 4.10; C19 -1.53 1.61 4.29; H20 -1.11 2.52 4.71; C21 -1.67 0.36 4.96; H22 -1.37 0.15 5.98; C23 -2.29 -0.55 4.07; H24 -2.54 -1.59 4.27; C25 -2.54 0.14 2.85; H26 -3.00 -0.29 1.96; C27 -2.08 1.47 2.99; H28 -2.15 2.25 2.23; Zr(s) 1.30 2.08 -1.05; Si(s) -0.54 0.03 -0.46"}, "run_times": ["a search for a fragment's poses with the learned potential PET-MAD (118 atoms): 1,319 s on 16 vCPUs (AMD EPYC).", "relaxations with a learned potential, and not DFT (118 atoms): 45 s on one shared H100.", "rev-vdW-DF2 relaxation of a slab, 5 runs (90 to 118 atoms): 52 to 863 s each on 16 vCPUs (AMD EPYC, Intel Xeon).", "rev-vdW-DF2 single point on a slab, with a search for lower electronic states, 3 runs (90 to 118 atoms): 38 to 236 s each on 16 vCPUs (AMD EPYC, Intel Xeon).", "r²SCAN+rVV10 single point on a slab, with a search for lower electronic states, 2 runs (90 to 118 atoms): 129 to 136 s each on 16 vCPUs (AMD EPYC).", "optB88-vdW single point on a slab, with a search for lower electronic states, 2 runs (90 to 118 atoms): 35 to 42 s each on 16 vCPUs (AMD EPYC, Intel Xeon).", "RPBE single point on a slab, with a search for lower electronic states, 2 runs (90 to 118 atoms): 26 to 39 s each on 16 vCPUs (AMD EPYC).", "rev-vdW-DF2 force constants of an adsorbate by finite differences in the DFT code, 5 runs (118 atoms): 502 to 811 s each on 16 vCPUs (AMD EPYC, Intel Xeon)."]}